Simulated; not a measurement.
{"formula": "ZnMn3O7", "space_group": "R-3", "property": "relaxed structure and formation energy", "method": {"name": "r²SCAN+U (U = 1.7 eV on Mn)", "program": "dft", "known_error": "On oxides and halides with a U in our tests, it missed measured formation enthalpies by 0.03 eV per atom and volumes by 1% on average. Its competing phases and elements may have used any of our builds. Put on one zero, their energies agreed within 0.13 meV per atom in nine of ten, but about one magnetic run in fifty ended in another state."}, "notes": ["A learned potential took the relaxation's first steps, and DFT finished it. No distortion of lower symmetry was looked for, except any that an order of spins or orbitals brings, so the crystal may be unstable against one.", "The hull is built from a list of measured and predicted phases of these elements, in the same method. Most of those were relaxed by a learned potential and then loosely by DFT, which in a few left the potential's cell as it was.", "The energies of the metals with a U, and of O₂, F₂ and Cl₂, each have a shift that is fitted to measured formation enthalpies.", "A label such as O1 counts that element's sites, in the structure's order.", "The formation energy is relative to hcp Zn, Mn's fitted energy and O₂'s fitted energy.", "Our list of phases has no other structure of this formula, so none was compared.", "In our tests on oxides, the gap in r²SCAN with a U missed measured ones by 0.5 eV on average, and was about as often too wide as too narrow.", "r²SCAN+U can choose the wrong magnetic order, or give one to a crystal that really has none."], "values": {"formation_energy_eV_per_atom": -1.819, "energy_above_hull_meV_per_atom": 20, "band_gap_eV": 2.06, "gap_is_direct": false, "least_direct_gap_eV": 2.16, "density_g_per_cm3": 4.83, "volume_Å3_per_atom": 10.69, "magnetic_order": "ferromagnetic", "kind_of_order_is_decided_in_this_method": true, "net_moment_μB_per_formula_unit": 9.0, "dimensions_of_bonding": 3, "is_polar": false, "nearest_neighbours_Å": {"Mn–O": 1.85, "Zn–O": 1.95}, "neighbours": {"Zn": "4 O (3 at 1.95 and 1 at 1.96 Å) [ZnO₄ tetrahedron, angles 105 to 114°]", "Mn": "6 O at 1.85 to 1.97 Å [MnO₆ octahedron, angles 81 to 99°]", "O1": "1 Zn at 1.96 Å and 3 Mn at 1.97 Å", "O2": "3 Mn (2 at 1.90 and 1 at 1.94 Å)", "O3": "2 Mn at 1.85 and 1.87 Å and 1 Zn at 1.95 Å"}, "shortest_distances_of_other_pairs_Å": {"Mn–Mn": 2.82, "Zn–Mn": 3.34, "Zn–Zn": 3.62}, "lowest_mixture_of_other_formulas": [{"formula": "Zn2Mn3O8", "space_group": "Pmn2_1", "share_of_atoms": 0.591, "formation_energy_eV_per_atom": -1.84, "structure_is_by_analogy": true}, {"formula": "MnO2", "space_group": "P4_2/mnm", "share_of_atoms": 0.409, "formation_energy_eV_per_atom": -1.836, "structure_is_from": "the Materials Project"}], "energy_above_that_mixture_meV_per_atom": 20}, "structure": {"cell": {"a": 7.561, "c": 14.253}, "sites": [["Zn", "6c", 0, 0, 0.1269], ["Mn", "18f", 0.0496, 0.2445, 0.6654], ["O", "6c", 0, 0, 0.2641], ["O", "18f", 0.0445, 0.2378, 0.4002], ["O", "18f", 0.0532, 0.2585, 0.9276]], "relaxed_in": "r²SCAN+U (U = 1.7 eV on Mn)", "before_relaxation": {"source": "a calculated one from the Materials Project", "space_group": "R-3", "cell": {"a": 7.537, "c": 14.263}, "sites": [["Zn", "6c", 0, 0, 0.1279], ["Mn", "18f", 0.0498, 0.2446, 0.665], ["O", "6c", 0, 0, 0.2646], ["O", "18f", 0.0446, 0.2381, 0.4005], ["O", "18f", 0.0536, 0.2587, 0.9277]]}}, "notes_on_the_results": {"notes": ["Through its 4 O, Zn shares corners with 9 Mn. Through its 6 O, Mn shares edges with 5 Mn, and corners with 3 Zn.", "The relaxed crystal is itself among the listed phases, one from the Materials Project, and the Materials Project or the COD lists a sample in its space group.", "Occupations of the d shells' natural orbitals, out of 1 for each spin, with U = 1.7 eV on Mn: Mn, majority 0.99 × 3, 0.50 × 2 and minority 0.33, 0.31, 0.14, 0.11 × 2.", "The band gap is indirect, from the zone-boundary point k = (0, 0.5, 1) to a point near k = (0.3, 0.1, 0.03). Both edges of the gap belong to the majority spin. The least direct gap within one spin lies at a point near k = (0.33, 0.09, 0.08). Here k is in the reciprocal axes of the conventional cell."]}, "run_times": {"relaxation_and_ground_state": ["The learned potential PET-OMat, first guess at the structure, which DFT may not use (22 atoms): 12 s on 4 vCPUs (AMD EPYC).", "r²SCAN+U single point, 5 runs (22 atoms): from 10 s (50 k-points, light settings) to 21 s (50 k-points, spin-polarised, light settings) on 4 vCPUs, summing to 69 s.", "r²SCAN+U single point, 14 runs (spin-polarised): from 8 s (44 atoms, 25 k-points, light settings) to 30 s (88 atoms, 16 k-points, light settings) on 16 vCPUs (AMD EPYC), summing to 3.4 min.", "r²SCAN+U relaxation (22 atoms, 50 k-points, spin-polarised, 6 steps): 12 s on 16 vCPUs (AMD EPYC).", "r²SCAN+U single point with band energies, 3 runs (22 atoms, 162 k-points, spin-polarised): from 14 s (bands at 38 k-points) to 27 s (bands at 83 k-points) on 16 vCPUs (AMD EPYC), summing to 56 s.", "Together these used 78 vCPU-minutes."]}}